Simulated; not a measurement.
{"material": "amorphous Si₇₁Sr₁₅Al₁₄ oxynitride with 50% N", "family": "silicate glasses and oxynitrides", "design": {"base": "Si", "second": "Al", "second_percent": 14, "third": "Sr", "third_percent": 15, "fourth": null, "fourth_percent": 0, "nitrogen": 50}, "nominal_atomic_percent": {"Al": 5.78, "N": 29.37, "O": 29.37, "Si": 29.29, "Sr": 6.19}, "method": "One cell of this glass, which learned potentials quenched from the melt and DFT then relaxed. One cell's values scatter about the glass's. Springs kept the hot anions from pairing. So fast a quench leaves more disorder than a real glass has, and the composition may really crystallise or unmix. VASP then calculated the cells in r²SCAN+rVV10 at one k-point, without spin. A cell counts as relaxed if no force is over 0.15 eV/Å. A learned potential proposes how the ions follow a strain or a field, and directions in which it slides are pinned. That can leave one cell's modulus a fifth too high. The moduli are Voigt's averages, an upper bound. Neighbours are counted within 1.32 times the cation's usual distance to its three nearest anions, and their means are over the cations. The mean bond length averages each kind of bond's median. The formation energy is from the elements' crystals and molecules, whose runs had their own cutoff and k-meshes, with no correction. The electrons' responses are plain r²SCAN's. The spectrum is of independent electrons on a finer mesh, with the empty bands raised by HSE06's shift. Tauc's line is fitted where α is 30,000 to 200,000 per cm, and no gap is given where it ends well below the cells' lowest transitions. The index is at 633 nm, from ε∞ in a finite field, with that spectrum's dispersion.", "check_against_measurements": {"summary": "Against measurements on dense films and bulk glasses of oxides and oxynitrides, this method's mean error, and its root-mean-square error in a change, were: density 1% low and 5% (45 cases); Young's modulus 18% low and 21% (29 cases); index 1% high and 3% (34 cases); dielectric constant κ 3% low and 37% (76 cases); Tauc gap 13% low and 23% (31 cases, and 1 with no value). Over amorphous materials of all sorts, they were 1% high and 2% for 50 bond lengths, and 1% high and 13% for 53 coordination numbers. No formation energy or thermal conductivity was compared.", "properties": {"density": {"bar": "met", "least_change_taken_as_resolved": "12%"}, "Young's modulus": {"bar": "missed, with an error in a change of 21% (23% among films), against a bar of 11% and 64% for predicting no change", "least_change_taken_as_resolved": "26%"}, "refractive index": {"bar": "missed, with an error in a change of 4.1% among films, against a bar of 3.5% and 19% for predicting no change", "least_change_taken_as_resolved": "7%"}, "dielectric constant κ": {"bar": "missed, with an error in a change of 37% (45% among films), against a bar of 15% and 90% for predicting no change", "least_change_taken_as_resolved": "45%"}, "Tauc gap": {"bar": "missed, with an error in a change of 23%, against a bar of 9% and 39% for predicting no change", "least_change_taken_as_resolved": "26%"}, "mean bond length": {"bar": "missed, with an error in a change of 2.7% among films, against a bar of 2% and 22% for predicting no change", "least_change_taken_as_resolved": "4%"}, "mean coordination number": {"bar": "missed, with an error in a change of 13% (15% among films), against a bar of 10% and 69% for predicting no change", "least_change_taken_as_resolved": "17%"}}}, "atoms_in_the_cell": {"Al": 6, "N": 30, "O": 30, "Si": 30, "Sr": 6}, "density_g_per_cm3": 3.067, "youngs_modulus_gpa": 149.443, "mean_coordination": 4.381, "mean_bond_length_angstrom": 1.914, "formation_energy_ev_per_atom": -2.082, "bulk_modulus_gpa": 97.705, "shear_modulus_gpa": 60.013, "failures": [], "structure_from_the_learned_potential": {"cubic_cell_side_angstrom": 10.977, "positions_angstrom": {"Al": [[8.31, 1.022, 1.939], [9.587, 9.437, 2.809], [2.61, 0.866, 4.468], [1.675, 6.01, 4.276], [5.899, 5.495, 0.621], [10.556, 0.87, 7.553]], "N": [[5.829, 3.722, 1.183], [4.411, 6.569, 1.241], [10.224, 7.767, 8.203], [5.28, 4.134, 5.797], [3.865, 7.657, 9.778], [9.681, 9.048, 4.602], [10.644, 7.862, 2.681], [6.107, 5.643, 9.813], [8.46, 7.683, 10.215], [4.122, 6.332, 7.673], [8.142, 9.008, 1.743], [7.076, 4.719, 3.689], [9.669, 0.274, 2.852], [6.268, 8.002, 8.343], [10.334, 2.692, 7.153], [1.811, 6.266, 2.394], [2.261, 8.741, 7.653], [0.078, 6.75, 10.862], [1.53, 6.204, 8.378], [5.293, 1.152, 5.797], [7.585, 6.104, 1.488], [5.229, 2.62, 3.368], [6.102, 6.523, 5.892], [6.186, 8.481, 0.189], [9.812, 4.898, 2.565], [9.798, 2.697, 4.489], [7.676, 10.272, 10.166], [10.517, 9.635, 10.571], [0.271, 4.018, 9.699], [0.402, 6.931, 5.483]], "O": [[7.963, 2.651, 2.317], [3.846, 1.568, 1.011], [3.228, 3.982, 1.86], [8.715, 6.637, 4.232], [3.376, 0.193, 3.093], [3.918, 10.911, 7.973], [3.169, 5.823, 5.216], [0.922, 4.412, 4.392], [1.678, 0.105, 1.113], [9.655, 0.81, 9.008], [4.018, 9.646, 0.966], [2.303, 5.21, 10.899], [7.621, 10.811, 5.052], [7.791, 2.096, 6.381], [9.101, 1.155, 0.351], [3.077, 10.62, 5.592], [6.79, 0.055, 7.598], [8.196, 4.479, 6.066], [8.64, 3.83, 8.977], [7.841, 8.583, 6.402], [0.285, 2.562, 2.559], [1.26, 0.354, 7.647], [9.748, 10.67, 6.58], [2.168, 10.346, 9.864], [6.7, 0.33, 1.56], [10.376, 5.199, 7.395], [0.872, 0.78, 4.468], [5.217, 9.268, 6.115], [3.129, 2.457, 5.068], [1.628, 8.53, 0.881]], "Si": [[2.405, 10.288, 8.256], [9.324, 10.884, 10.282], [4.518, 5.736, 6.131], [1.013, 5.563, 9.929], [10.152, 7.948, 9.872], [6.903, 0.752, 6.179], [8.371, 5.636, 2.984], [10.138, 7.461, 4.317], [3.311, 0.035, 1.537], [7.789, 7.612, 0.839], [9.072, 3.014, 5.974], [4.763, 2.624, 5.034], [0.718, 7.273, 1.516], [10.158, 3.859, 8.412], [7.037, 9.936, 0.836], [1.188, 9.863, 0.078], [5.163, 6.723, 9.011], [6.611, 3.421, 2.714], [4.454, 10.706, 6.43], [8.714, 9.78, 5.709], [3.011, 5.602, 1.396], [6.296, 8.16, 6.609], [4.473, 2.9, 1.828], [10.658, 3.848, 3.496], [10.598, 1.39, 3.631], [7.149, 8.7, 9.614], [4.412, 8.097, 0.363], [2.852, 7.366, 8.361], [0.172, 6.693, 7.323], [6.77, 4.973, 5.33]], "Sr": [[1.496, 2.603, 0.449], [7.153, 1.774, 9.112], [9.006, 4.067, 0.399], [1.708, 3.778, 6.591], [0.926, 9.515, 5.744], [8.067, 6.072, 8.116]]}}, "structure_relaxed_by_dft": {"cubic_cell_side_angstrom": 10.958, "positions_angstrom": {"Al": [[8.291, 1.029, 1.937], [9.563, 9.416, 2.806], [2.591, 0.88, 4.466], [1.67, 5.995, 4.265], [5.891, 5.46, 0.6], [10.539, 0.877, 7.533]], "N": [[5.818, 3.699, 1.169], [4.412, 6.54, 1.236], [10.2, 7.765, 8.174], [5.274, 4.134, 5.78], [3.859, 7.643, 9.761], [9.655, 9.03, 4.598], [10.643, 7.866, 2.681], [6.082, 5.606, 9.774], [8.439, 7.66, 10.185], [4.105, 6.333, 7.648], [8.116, 8.966, 1.756], [7.061, 4.717, 3.677], [9.645, 0.265, 2.837], [6.251, 7.984, 8.329], [10.315, 2.693, 7.13], [1.805, 6.243, 2.389], [2.251, 8.732, 7.637], [0.066, 6.725, 10.836], [1.528, 6.194, 8.364], [5.28, 1.156, 5.807], [7.573, 6.065, 1.469], [5.218, 2.614, 3.367], [6.093, 6.522, 5.882], [6.174, 8.462, 0.187], [9.815, 4.909, 2.568], [9.771, 2.693, 4.472], [7.667, 10.254, 10.157], [10.493, 9.615, 10.556], [0.297, 3.996, 9.668], [0.399, 6.914, 5.472]], "O": [[7.953, 2.658, 2.311], [3.855, 1.549, 0.986], [3.218, 3.952, 1.855], [8.688, 6.636, 4.217], [3.37, 0.224, 3.093], [3.906, 10.911, 7.968], [3.165, 5.808, 5.2], [0.932, 4.391, 4.397], [1.672, 0.095, 1.124], [9.646, 0.813, 8.991], [4.014, 9.617, 0.981], [2.303, 5.197, 10.882], [7.594, 10.799, 5.05], [7.765, 2.113, 6.37], [9.071, 1.173, 0.344], [3.056, 10.612, 5.587], [6.803, 0.063, 7.615], [8.189, 4.49, 6.052], [8.633, 3.828, 8.977], [7.832, 8.574, 6.407], [0.278, 2.557, 2.54], [1.259, 0.371, 7.638], [9.735, 10.666, 6.558], [2.165, 10.33, 9.852], [6.687, 0.32, 1.569], [10.355, 5.192, 7.389], [0.86, 0.779, 4.459], [5.203, 9.26, 6.106], [3.117, 2.461, 5.069], [1.636, 8.492, 0.858]], "Si": [[2.396, 10.277, 8.242], [9.305, 10.873, 10.264], [4.514, 5.733, 6.115], [1.015, 5.548, 9.907], [10.129, 7.933, 9.845], [6.889, 0.759, 6.192], [8.358, 5.625, 2.972], [10.12, 7.449, 4.307], [3.31, 0.029, 1.538], [7.776, 7.58, 0.834], [9.052, 3.02, 5.96], [4.754, 2.618, 5.032], [0.713, 7.247, 1.509], [10.147, 3.846, 8.395], [7.025, 9.905, 0.844], [1.182, 9.838, 0.082], [5.146, 6.705, 8.989], [6.594, 3.418, 2.706], [4.437, 10.696, 6.419], [8.693, 9.772, 5.701], [3.008, 5.578, 1.399], [6.283, 8.154, 6.603], [4.472, 2.879, 1.823], [10.647, 3.842, 3.497], [10.567, 1.382, 3.616], [7.136, 8.692, 9.591], [4.406, 8.068, 0.371], [2.841, 7.361, 8.349], [0.175, 6.686, 7.303], [6.762, 4.977, 5.316]], "Sr": [[1.52, 2.586, 0.435], [7.139, 1.799, 9.133], [9.05, 4.022, 0.413], [1.728, 3.791, 6.602], [0.912, 9.504, 5.727], [8.058, 6.059, 8.1]]}}, "run_times": ["melt and quench on the learned potential PET-MAD-S 1.6 (with VASP's single points, to correct its pressure), 6 runs (99 to 102 atoms): 3,328 to 5,083 s each on 4 vCPUs (Intel Xeon).", "r²SCAN+rVV10 relaxation in VASP, 6 runs (99 to 102 atoms): 243 to 616 s each on 16 vCPUs (AMD EPYC, Intel Xeon).", "r²SCAN response to a field in VASP, 4 runs (99 to 102 atoms): 906 to 1,825 s each on 16 vCPUs (AMD EPYC, Intel Xeon).", "r²SCAN+rVV10 force constants in VASP, 4 runs (99 to 102 atoms): 517 to 710 s each on 16 vCPUs (AMD EPYC).", "r²SCAN+rVV10 elastic constants in VASP, 6 runs (99 to 102 atoms): 659 to 968 s each on 16 vCPUs (AMD EPYC, Intel Xeon).", "HSE06 levels in VASP, 4 runs (99 to 102 atoms): 120 to 142 s each on 16 vCPUs (AMD EPYC, Intel Xeon).", "r²SCAN optical spectrum in VASP, 4 runs (99 to 102 atoms): 522 to 853 s each on 16 vCPUs (AMD EPYC)."]}